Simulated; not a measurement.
{"formula": "Y4Ag2ZnAl", "space_group": "R-3m", "property": "relaxed structure and formation energy", "method": {"name": "r²SCAN", "program": "dft", "known_error": "On alloys and other crystals with few anions or none in our tests, it missed measured formation enthalpies by 0.05 eV per atom and volumes by 1.5% on average. Its competing phases and elements may have used any of our builds. Put on one zero, their energies agreed within 0.13 meV per atom in nine of ten, but about one magnetic run in fifty ended in another state."}, "notes": ["A learned potential took the relaxation's first steps, and DFT finished it. No distortion of lower symmetry was looked for, except any that an order of spins or orbitals brings, so the crystal may be unstable against one.", "The hull is built from a list of measured and predicted phases of these elements, in the same method. Most of those were relaxed by a learned potential and then loosely by DFT, which in a few left the potential's cell as it was.", "In our tests the cohesive energies of 22 transition metals missed by 0.4 eV per atom on average, and a compound carries its elements' errors in proportion.", "The states at the Fermi level are averaged over about 0.1 eV.", "A label such as Y1 counts that element's sites, in the structure's order.", "The formation energy is relative to hcp Y (ferromagnetic in r²SCAN, unlike the real metal; the moments lower that metal by about 40 meV per Y atom), fcc Ag, hcp Zn and fcc Al.", "Our list of phases has no other structure of this formula, so none was compared."], "structure": {"cell": {"a": 5.124, "c": 24.997}, "sites": [["Y", "6c", 0, 0, 0.1228], ["Y", "6c", 0, 0, 0.3728], ["Ag", "6c", 0, 0, 0.2476], ["Zn", "3a", 0, 0, 0], ["Al", "3b", 0, 0, 0.5]], "relaxed_in": "r²SCAN", "before_relaxation": {"source": "a calculated one from the Alexandria database", "space_group": "R-3m", "cell": {"a": 5.141, "c": 25.155}, "sites": [["Y", "6c", 0, 0, 0.1235], ["Y", "6c", 0, 0, 0.3736], ["Ag", "6c", 0, 0, 0.2483], ["Zn", "3a", 0, 0, 0], ["Al", "3b", 0, 0, 0.5]]}}, "values": {"formation_energy_eV_per_atom": -0.364, "energy_above_hull_meV_per_atom": 18, "cohesive_energy_eV_per_atom": 3.77, "band_gap_eV": 0.0, "states_at_fermi_level_per_eV_per_atom": 0.62, "unenhanced_sommerfeld_coefficient_mJ_per_K2_per_mol_of_atoms": 1.46, "density_g_per_cm3": 5.82, "volume_Å3_per_atom": 23.68, "magnetic_order": "none", "dimensions_of_bonding": 3, "is_polar": false, "nearest_neighbours_Å": {"Y–Zn": 3.07, "Y–Ag": 3.1, "Y–Al": 3.15}, "neighbours": {"Y1": "1 Zn at 3.07 Å, 4 Ag (3 at 3.10 and 1 at 3.12 Å), 3 Al at 3.15 Å and 6 Y (3 at 3.62 and 3 at 3.68 Å)", "Y2": "3 Zn at 3.12 Å, 4 Ag (1 at 3.13 and 3 at 3.18 Å), 1 Al at 3.18 Å and 6 Y (3 at 3.56 and 3 at 3.62 Å)", "Ag": "8 Y at 3.10 to 3.18 Å", "Zn": "8 Y (2 at 3.07 and 6 at 3.12 Å) [cube]", "Al": "8 Y (6 at 3.15 and 2 at 3.18 Å)"}, "shortest_distances_of_other_pairs_Å": {"Ag–Al": 3.58, "Ag–Zn": 3.65}, "lowest_mixture_of_other_formulas": [{"formula": "Y3Ag2Zn", "space_group": "P4/mmm", "share_of_atoms": 0.75, "formation_energy_eV_per_atom": -0.349, "structure_is_from": "Alexandria"}, {"formula": "YAl", "space_group": "Pbcm", "share_of_atoms": 0.25, "formation_energy_eV_per_atom": -0.479, "structure_is_by_analogy": true}], "energy_above_that_mixture_meV_per_atom": 18}, "notes_on_the_results": {"notes": ["No lower state came from starting with parallel or opposed spins."]}, "run_times": {"relaxation_and_ground_state": ["The learned potential PET-MAD, first guess at the structure, which DFT may not use (8 atoms): 12 s on 4 vCPUs (AMD EPYC).", "r²SCAN single point, 11 runs: from 9 s (8 atoms, 196 k-points, light settings) to 43 s (16 atoms, 98 k-points, spin-polarised, light settings) on 4 vCPUs (Intel Xeon), summing to 3.6 min.", "r²SCAN relaxation (8 atoms, 242 k-points, 5 steps): 9 s on 16 vCPUs (Intel Xeon).", "r²SCAN single point with band energies (8 atoms, 256 k-points, bands at 150 k-points): 12 s on 16 vCPUs (Intel Xeon).", "Together these used 21 vCPU-minutes."]}}